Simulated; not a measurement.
{"formula": "La2IrPd3Sb4", "space_group": "P-4m2", "property": "orbital make-up of the electronic states", "method": {"name": "r²SCAN, with Löwdin's projections of the states", "program": "our DFT code", "known_error": "In our tests on 61 crystals, our DFT code and VASP agreed within 0.05 eV on a centre and 1 point on a share nine times in ten, but another choice of orbitals often changes a share by 10 to 60% of itself, and typically moves a centre by 0.1 eV, or by 0.3 for an early metal's d and 0.7 for a metal's p."}, "notes": ["Our DFT code projects the states on free atoms' orbitals, made orthogonal by Löwdin's method, and our own script averages over energy, so counts and shares are approximate.", "A shell's centre is the mean energy of the middle 80% of its filled states, over all its element's atoms, and its marks are the means around their 10% and 90% points. Its count includes its share of the bonds, so a formally empty shell has one too.", "Energies are from the Fermi level, and states are counted down to −12 eV, or −17 for La 5d, Sb 5s and Sb 5p. A shell may have gaps between its marks, so its centre is a mean and needn't be a level. Weight in a distant band can pull a mark far out, and the centre too.", "Densities of states are of both spins, and are converged to about 5%, except beside narrow peaks and in dips. Those at the Fermi level are averaged over about 0.1 eV, so beside a steep edge they take in its tail.", "The rest of the states lies in shells that aren't named, such as most elements' outer s, or in no orbital, as between the atoms. Most metals' empty p shells aren't projected on, so their neighbours' counts and shares take in part of that weight.", "The d shell of La is wide enough to take in part of the neighbours' states, so its weight in the filled states and at the Fermi level can be too high.", "The f shell of La is empty in the free atom, so its count is mixed in from other states, and its weight in the filled states and at the Fermi level depends much on the projection.", "These states are calculated without spin–orbit coupling, which would split Ir 5d and Sb 5p."], "structure": {"cell": {"a": 4.651, "c": 10.513}, "sites": [["La", "2g", 0, 0.5, 0.2379], ["Ir", "1a", 0, 0, 0], ["Pd", "1b", 0.5, 0.5, 0], ["Pd", "2g", 0, 0.5, 0.6276], ["Sb", "1c", 0.5, 0.5, 0.5], ["Sb", "1d", 0, 0, 0.5], ["Sb", "2g", 0, 0.5, 0.875]], "relaxed_in": "r²SCAN", "starting_structure": "a calculated one from the Alexandria database"}, "values": {"filled_shells": {"La 5d": {"electrons_per_atom": 2.1, "centre_eV": -2.5, "lower_mark_eV": null, "upper_mark_eV": -0.3}, "La 4f": {"electrons_per_atom": 0.2, "centre_eV": -1.77, "lower_mark_eV": -4.9, "upper_mark_eV": -0.2}, "Ir 5d": {"electrons_per_atom": 8.2, "centre_eV": -2.51, "lower_mark_eV": -4.7, "upper_mark_eV": -0.6}, "Pd 4d": {"electrons_per_atom": 9.3, "centre_eV": -3.67, "lower_mark_eV": -5.2, "upper_mark_eV": -2.0}, "Sb 5s": {"electrons_per_atom": 1.6, "centre_eV": -10.02, "lower_mark_eV": -11.4, "upper_mark_eV": -4.0}, "Sb 5p": {"electrons_per_atom": 3.4, "centre_eV": -3.82, "lower_mark_eV": -5.9, "upper_mark_eV": -0.9}}, "states_at_the_fermi_level_per_eV_per_atom": 0.44, "mean_states_per_eV_per_atom_in_ranges_from_the_fermi_level": {"−1.5 to 0 eV": 0.56, "−0.3 to 0 eV": 0.52, "0 to 0.3 eV": 0.45, "0 to 1.5 eV": 0.42}, "shares_at_the_fermi_level_percent": {"Sb 5p": 26, "La 5d": 24, "Ir 5d": 22, "Pd 4d": 13, "La 4f": 4, "Sb 5s": 4, "the rest": 7}, "states_at_the_fermi_level_per_eV_per_atom_of_its_element": {"La 5d": 0.53, "La 4f": 0.088, "Ir 5d": 0.97, "Pd 4d": 0.2, "Sb 5s": 0.039, "Sb 5p": 0.29}}, "ground_state": {"method": "r²SCAN", "program": "our DFT code", "energy_above_hull_meV_per_atom": 67, "magnetic_order": "none"}, "notes_on_the_results": {"notes": ["Part of La 5d lies far down, among the s bands, which pull its lower mark down to −7.6 eV, so that isn't given as a value.", "Within 1.5 eV of the Fermi level the density of states, per eV and atom and averaged over about 0.1 eV, is highest (0.93) at the upper end of that range. Within 1.5 eV of the Fermi level it is lowest (0.31) at +1.15 eV."]}, "run_times": {"this_property": ["Our DFT code, r²SCAN single point with density of states (10 atoms, 256 k-points, 1,372-point k-mesh for the density of states): 40 s on 16 vCPUs (AMD EPYC)."]}}